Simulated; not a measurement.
{"formula": "ZnSO4·7H2O", "space_group": "P2_12_12_1", "property": "relaxed structure and ground state", "method": {"name": "r²SCAN", "program": "dft", "in_general": "The crystal is relaxed with density functional theory in a plane-wave PAW code, using r²SCAN, a meta-GGA functional, with spin. DFT starts from a learned potential's guess (PET-MAD or PET-OMat) where that lies near the starting structure, and from the starting structure too where the guess goes far. A few collinear magnetic orders are tried wherever a moment survives, and the relaxation keeps the starting symmetry unless such an order lowers it. All this is at 0 K, for perfectly ordered crystals, without zero-point energy, spin–orbit coupling, a Hubbard U or long-range dispersion forces."}, "values": {"volume_Å3_per_atom": 8.8, "density_g_per_cm3": 2.01, "formation_energy_eV_per_atom": -1.175, "cohesive_energy_eV_per_atom": 3.71, "band_gap_eV": 5.56, "least_direct_gap_eV": 5.56, "magnetic_order": "none"}, "structure": {"cell": {"a": 6.712, "b": 11.812, "c": 11.985}, "sites": [["Zn", "4a", 0.0398, 0.082, 0.396], ["H", "4a", -0.0115, 0.5181, 0.3667], ["H", "4a", 0.0192, 0.8962, 0.5266], ["H", "4a", 0.0257, 0.6368, 0.8883], ["H", "4a", 0.0496, 0.5662, 0.4829], ["H", "4a", 0.1032, 0.2679, 0.2804], ["H", "4a", 0.1299, 0.7658, 0.1963], ["H", "4a", 0.0945, 0.9043, -0.0023], ["H", "4a", 0.2252, 0.5821, 0.9383], ["H", "4a", 0.1667, 0.7794, 0.9664], ["H", "4a", 0.1994, 0.8797, 0.4452], ["H", "4a", 0.1888, 0.4208, 0.7234], ["H", "4a", 0.1986, 0.9193, 0.7254], ["H", "4a", 0.2436, 0.5443, 0.6815], ["H", "4a", 0.2532, 0.9539, 0.247], ["S", "4a", 0.0034, 0.2216, 0.8215], ["O", "4a", 0.0002, 0.2431, 0.3331], ["O", "4a", 0.0163, 0.3473, 0.8234], ["O", "4a", 0.0636, 0.5003, 0.4344], ["O", "4a", 0.069, 0.1747, 0.9292], ["O", "4a", 0.0712, 0.9191, 0.4541], ["O", "4a", 0.1086, 0.6302, 0.9551], ["O", "4a", 0.1351, 0.1777, 0.73], ["O", "4a", 0.2034, 0.6861, 0.7018], ["O", "4a", 0.1914, 0.0295, 0.2453], ["O", "4a", 0.193, 0.8599, 0.9557], ["O", "4a", 0.2364, 0.5369, 0.1675]], "relaxed_in": "r²SCAN", "starting_structure": "a measured one from the Crystallography Open Database", "before_relaxation": {"space_group": "P2_12_12_1", "cell": {"a": 6.772, "b": 11.728, "c": 11.973}, "sites": [["Zn", "4a", 0.0399, 0.0777, 0.3939], ["H", "4a", 0.015, 0.518, 0.374], ["H", "4a", 0.026, 0.885, 0.496], ["H", "4a", 0.038, 0.631, 0.903], ["H", "4a", 0.06, 0.568, 0.475], ["H", "4a", 0.085, 0.254, 0.271], ["H", "4a", 0.092, 0.754, 0.193], ["H", "4a", 0.122, 0.904, 0.005], ["H", "4a", 0.176, 0.585, 0.945], ["H", "4a", 0.186, 0.81, 0.965], ["H", "4a", 0.197, 0.871, 0.432], ["H", "4a", 0.21, 0.436, 0.714], ["H", "4a", 0.216, 0.912, 0.724], ["H", "4a", 0.238, 0.542, 0.695], ["H", "4a", 0.246, 0.964, 0.25], ["S", "4a", 0.0092, 0.2266, 0.817], ["O", "4a", 0.0047, 0.2392, 0.3293], ["O", "4a", 0.0171, 0.3511, 0.814], ["O", "4a", 0.0657, 0.5097, 0.4376], ["O", "4a", 0.0737, 0.1851, 0.9247], ["O", "4a", 0.0737, 0.9147, 0.4512], ["O", "4a", 0.1091, 0.627, 0.96], ["O", "4a", 0.1369, 0.1803, 0.7287], ["O", "4a", 0.1924, 0.6886, 0.7047], ["O", "4a", 0.1939, 0.0288, 0.2485], ["O", "4a", 0.2032, 0.8642, 0.964], ["O", "4a", 0.2269, 0.5318, 0.1726]]}}, "measured": ["The calculation began from the structure of COD 9017540 (Anderson et al., Mineralogical Magazine, 2005)."], "notes_on_the_results": {"notes": ["Relaxed ZnSO₄·7H₂O: space group P2_12_12_1, 108 atoms in the primitive cell, 8.80 Å³ per atom, 2.01 g/cm³", "Neighbours: Zn has 6 O at 2.05 to 2.16 Å [ZnO₆ octahedron, angles 86 to 96°]. H1, H2, H3, H4, H6, H7, H9, H11 and H12 have 1 O at 0.97 to 0.98 Å, and face 1 O at 1.75 to 1.90 Å (O–H···O 160 to 173°). H5, H8, H10, H13 and H14 have 1 O at 0.98 to 0.99 Å, and face 1 O at 1.69 to 1.74 Å (O–H···O 170 to 178°). S has 4 O at 1.47 to 1.50 Å. O1, O5, O6, O9, O10 and O11 have 2 H at 0.97 to 0.99 Å (104 to 109° apart) and 1 Zn at 2.05 to 2.16 Å. O2, O4, O7 and O8 have 1 S at 1.47 to 1.50 Å. O3 has 2 H at 0.98 Å (106° apart).", "The strongest bonds, judged by their lengths, form separate ZnO₆H₁₂, SO₄ and H₂O groups, and the shortest contact between those is H–O at 1.69 Å. Between atoms other than H it is O–O at 2.67 Å.", "DFT ends in this structure both from the starting structure and from a learned potential's guess.", "Formation energy: −1.175 eV per atom, from hcp Zn (space group P6_3/mmc), H₂ molecules, orthorhombic S₈ (space group Fddd) and O₂ molecules.", "Magnetism: no moments survive from a start with parallel spins.", "Band gap (r²SCAN): 5.56 eV, direct, at Γ."]}, "run_times": {"this_calculation": ["The learned potential PET-MAD, first guess at the structure, which DFT may not use (108 atoms): 69 s on 4 vCPUs (Intel Xeon).", "r²SCAN single point, 2 runs (108 atoms, 12 k-points, spin-polarised): 26 to 41 s each on 16 vCPUs.", "r²SCAN relaxation, 4 runs (108 atoms): from 20 s (12 k-points, 3 steps) to 58 s (12 k-points, 8 steps) on 16 vCPUs, summing to 2.8 min.", "r²SCAN single point with band energies, 2 runs (108 atoms, 12 k-points): 16 s (bands at 4 k-points) and 65 s (bands at 46 k-points) on 16 vCPUs.", "Together these used 89 vCPU-minutes."]}}